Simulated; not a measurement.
{"formula": "BaSrCaWO6", "space_group": "P-1", "property": "large polarons", "method": {"name": "r²SCAN, by Fröhlich's model and Feynman's solution of it, from the band masses, the Born charges and the vibrations at Γ", "program": "dft", "known_error": "In our tests on six simple semiconductors and halides, the electrons' coupling lay within 20% of the value that follows from measurements in five (listed by Devreese, arXiv:cond-mat/0004497) and was half of it in CuCl (whose measured phonon we took from memory), and holes, edges of d or f bands and compounds of Pb, Bi or Po weren't tested."}, "notes": ["Spin–orbit coupling is left out. Where an edge is made of the levels of W, other than s levels, it can change that carrier's mass severalfold, and the other values change with the mass.", "Masses are in electron masses, at the polar phonons' energy from each band edge, and α is the Fröhlich coupling. The model leaves out short-range forces, which can trap a carrier whatever its α.", "Here k is in the reciprocal vectors of the cell that is given.", "The remaining notes are on the crystal's structure and ground state.", "In a wide-gap oxide of Ti, V, Nb, Ta, Mo or W, the gap in r²SCAN is typically 0 to 15% below the measured edge of absorption, by our tests."], "values": {"electron_frohlich_coupling": null, "electron_polaron_binding_meV": null, "electron_polaron_mass_m_e": null, "hole_frohlich_coupling": 9.51, "hole_polaron_binding_meV": null, "hole_polaron_mass_m_e": null, "mean_longitudinal_polar_phonon_meV": 62}, "structure": {"cell": {"a": 5.884, "b": 5.885, "c": 8.31, "alpha": 90.38, "beta": 90.29, "gamma": 89.8}, "sites": [["Ba", "2i", 0.004, 0.5146, 0.7498], ["Sr", "2i", 0.498, 0.0227, 0.7505], ["Ca", "1a", 0, 0, 0], ["Ca", "1h", 0.5, 0.5, 0.5], ["W", "1b", 0, 0, 0.5], ["W", "1e", 0.5, 0.5, 0], ["O", "2i", 0.0675, -0.0166, 0.2731], ["O", "2i", 0.2053, 0.2516, 0.5217], ["O", "2i", 0.2432, 0.3003, 0.985], ["O", "2i", 0.2518, 0.7982, 0.5439], ["O", "2i", 0.3077, 0.7606, 0.9581], ["O", "2i", 0.4515, 0.5401, 0.2274]], "relaxed_in": "r²SCAN", "starting_structure": "a calculated one from the Materials Project"}, "ground_state": {"method": "r²SCAN", "program": "dft", "energy_above_hull_meV_per_atom": 14, "magnetic_order": "none"}, "notes_on_the_results": {"notes": ["ε∞ is 4.08 and ε₀ is 24.3, and 1/ε∞ − 1/ε₀, as a mean over directions, is 0.203. The longitudinal polar modes that screen most lie between 31 and 90 meV.", "Electrons, at Γ: the conductivity mass is 0.99, and α uses ⟨√m⟩² = 1.0. Summed over the polar modes, α is 3.18, and with a mean phonon of 62 meV the length √(ħ/2mω) is 7.7 Å. The polaron is bound by 206 meV, and its mass is 2.1. With the band's anisotropy, the coupling adds to the polaron's mass, to first order, as α = 3.52 would in a round band. By direction and band, the masses run from about 0.68 to 2.9 or more, so one mass stands for them only roughly. None of these numbers for the electrons counts as a value, since in r²SCAN another valley at the zone-boundary point k = (0.5, 0.5, 0), or a flat stretch of the band, lies within 0.05 eV of their edge, and the model leaves that out.", "Holes, at a point near k = (0.33, −0.33, 0): the conductivity mass is 6.8, and α uses ⟨√m⟩² = 9.3. Summed over the polar modes, α is 9.51, and with a mean phonon of 62 meV the length √(ħ/2mω) is 2.6 Å. The polaron is bound by 776 meV, and its mass is 1200. With the band's anisotropy, the coupling adds to the polaron's mass, to first order, as α = 12.61 would in a round band. By direction and band, the masses run from about 3.6 to 150 or more, so one mass stands for them only roughly. The polaron's binding and mass count as no value, since so strongly coupled a carrier may well trap itself and hop, which a large polaron's model doesn't describe. Many carriers would lie further from the edge than the band was followed, so the conductivity mass and the polaron's mass are rough.", "Each band within 0.12 eV of an edge is calculated out to 0.4 Å⁻¹ from it, and interpolated smoothly between the calculated directions. The conductivity mass is from the carriers' mean squared speed in those bands, by Boltzmann's weights. Their kT is set to two fifths of the phonons' energy, so that a parabolic band's current would be carried at that energy.", "For the coupling and the range of masses, a band is taken as a parabola in each direction, which understates α and the polaron's mass where it flattens further out. Where it doesn't reach the phonons' energy, the parabola is fitted where it comes nearest to that, and is rough. In the coupling, a split-off band counts by its Boltzmann factor at 300 K, or is left out if it's over 0.04 eV away and flat in some direction. A polaron's mass is the conductivity mass times the factor that Feynman's whole solution gives for the ellipsoid that best fits its band."]}, "run_times": {"this_property": ["r²SCAN DFPT Γ-point phonons, permittivity and Born charges with their ground state (20 atoms, 36 k-points, further k-points of its own for the field's response): 1.8 min on 16 vCPUs (Intel Xeon).", "r²SCAN single point with band energies, 2 runs (20 atoms, 36 k-points): 23 s (bands at 189 k-points) and 40 s (bands at 393 k-points) on 16 vCPUs (Intel Xeon).", "r²SCAN single point with band energies, 3 runs (20 atoms, 36 k-points): from 18 s (bands at 1 k-point) to 22 s (bands at 7 k-points) on 4 vCPUs (Intel Xeon), summing to 60 s.", "Together these used 49 vCPU-minutes."]}}